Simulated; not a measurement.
{"formula": "Ti2IrPt", "space_group": "P4/mmm", "property": "plasma frequency and Fermi velocity", "method": {"name": "r²SCAN", "program": "The DFT code and BoltzTraP2 26.3.1", "known_error": "In our tests on 28 metals, its plasma frequencies missed the measured ones by 13% in the median and were mostly too high, most of all in the magnets Fe and FeSn, at 1.7 and 2.6 times the measured."}, "notes": ["BoltzTraP2 interpolated the bands from 315 irreducible k-points. The sums over the Fermi surface are at 300 K, without spin–orbit coupling. The plasma frequency is Drude's, unscreened. All electrons are taken to have one mean free path λ, which isn't calculated. Correlations that make electrons heavier are left out.", "These are the figures of the magnetic order that is given, and can change much with that order."], "caution": "The crystal's structure or ground state is in some doubt; see the notes after the results.", "values": {"plasma_frequency_eV": 4.63, "rms_fermi_velocity_1e5_m_per_s": 4.03, "resistivity_times_mean_free_path_1e-16_ohm_m2": 10.1, "lowest_plasma_frequency_eV": 3.53, "highest_plasma_frequency_eV": 5.09, "resistivity_times_mean_free_path_along_best_axis_1e-16_ohm_m2": 8.64, "resistivity_times_mean_free_path_along_worst_axis_1e-16_ohm_m2": 15.4}, "structure": {"cell": {"a": 2.865, "c": 7.385}, "sites": [["Ti", "2g", 0, 0, 0.2393], ["Ir", "1c", 0.5, 0.5, 0], ["Pt", "1d", 0.5, 0.5, 0.5]], "relaxed_in": "r²SCAN", "starting_structure": "a calculated one from the Alexandria database"}, "ground_state": {"method": "r²SCAN", "program": "dft", "energy_above_hull_meV_per_atom": 26, "magnetic_order": "antiferromagnetic"}, "notes_on_the_results": {"notes": ["The plasma frequency is 5.09 eV in the ab plane and 3.53 along c, with a root mean square of 4.63. On their own k-mesh, these sums have 0.76 states per eV and atom at the Fermi level.", "The resistivity times λ is 8.64 × 10⁻¹⁶ Ω m² in the ab plane and 15.4 along c, with a harmonic mean of 10.1.", "The remaining notes are on the crystal's structure and ground state.", "DFT often gives a metal weak moments that the real one lacks, so this one's may not be real."]}, "run_times": {"this_property": ["r²SCAN single point with band energies, 3 runs (4 atoms, 3,468 k-points, spin-polarised): from 14 s (bands at 126 k-points) to 19 s (bands at 320 k-points) on 16 vCPUs (AMD EPYC), summing to 51 s.", "BoltzTraP2, band interpolation and Boltzmann transport, 2 runs (4 atoms): 15 s (16 bands, 126 irreducible k-points) and 15 s (14 bands, 315 irreducible k-points) on 4 vCPUs (Intel Xeon).", "Together these used 16 vCPU-minutes."]}}